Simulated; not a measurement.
{"formula": "Cu2(CH4N2S)(CN)2", "space_group": "P2_1", "property": "magnetic ground state among collinear orders", "method": {"name": "r²SCAN", "program": "dft", "known_error": "On insulators without a U in our tests, it told rightly whether a magnet has a net moment or is an antiferromagnet in 124 of 135, missed measured ordered moments by 0.4 μB on average, and gave an order to 9 of 22 that really have none. Its competing phases and elements may have used one too. Put on one zero, their energies agreed within 0.13 meV per atom in nine of ten, but about one magnetic run in fifty ended in another state."}, "notes": ["r²SCAN puts Cu's and Ag's filled d levels too high, so such a compound's gap is typically 0.6 to 1.1 eV too narrow, and can close."], "caution": "Some of these results are doubtful; see the notes after them.", "values": {"magnetic_order": "none", "kind_of_order_is_decided_in_this_method": true, "net_moment_μB_per_formula_unit": 0.0}, "structure": {"cell": {"a": 3.67, "b": 12.98, "c": 7.132, "beta": 94.8}, "sites": [["Cu", "2a", 0.2018, 0, 0.1515], ["Cu", "2a", 0.0092, 0.8322, 0.5558], ["C", "2a", -0.0733, 0.6985, 0.6398], ["C", "2a", 0.1103, 0.9679, 0.9], ["C", "2a", 0.5338, 0.2594, 0.7984], ["N", "2a", -0.1293, 0.6188, 0.708], ["N", "2a", 0.0442, 0.9357, 0.7479], ["N", "2a", 0.4013, 0.2685, 0.9642], ["N", "2a", 0.3768, 0.668, 0.2648], ["H", "2a", 0.346, 0.3388, 0.0149], ["H", "2a", 0.2813, 0.6624, 0.3933], ["H", "2a", 0.3703, 0.2073, 0.0495], ["H", "2a", 0.4255, 0.6021, 0.1952], ["S", "2a", 0.5765, 0.3687, 0.6582]], "relaxed_in": "r²SCAN", "starting_structure": "a measured one from the Crystallography Open Database"}, "ground_state": {"method": "r²SCAN", "program": "dft", "energy_above_hull_meV_per_atom": 170}, "notes_on_the_results": {"notes": ["The crystal's relaxation moved far from the starting structure.", "No moments survive from a start with parallel spins."]}}